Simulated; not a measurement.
{"formula": "BaSi6N8", "space_group": "Imm2", "property": "piezoelectric response", "method": {"name": "r²SCAN, from the Berry phases and stresses of strained cells, the Born charges and the vibrations at Γ, at 0 K", "program": "dft", "known_error": "In our tests of r²SCAN on three crystals like wurtzite, d₃₃ was 2 to 20% from the measured one, and a soft crystal's coefficients, or those whose electrons' and atoms' parts largely cancel, can be much further off."}, "notes": ["The coefficients are the independent ones of one domain, in Voigt's notation, with x along a and y in the plane of a and b. e is for a held strain, and d for a free crystal.", "The remaining notes are on the crystal's structure and ground state.", "The gap in r²SCAN is typically 20 to 30% too narrow, by our tests."], "values": {"largest_longitudinal_e_C_per_m2": 0.65, "largest_longitudinal_d_pC_per_N": 1.9, "largest_shear_d_pC_per_N": 4.0, "size_of_hydrostatic_d_pC_per_N": 2.1, "largest_longitudinal_g_mV_m_per_N": 20.6, "largest_thickness_coupling_k2_percent": 1.1, "largest_shear_thickness_coupling_k2_percent": 1.5, "largest_clamped_film_e31f_C_per_m2": 0.56, "largest_harvesting_figure_GPa": 3.4, "e_C_per_m2": {"e15": -0.2, "e24": 0.34, "e31": -0.66, "e32": 0.25, "e33": -0.64}, "d_pC_per_N": {"d15": -1.4, "d24": 4.0, "d31": -2.3, "d32": 1.6, "d33": -1.4}, "elastic_constants_GPa": {"C11": 299, "C12": 96.1, "C13": 87.0, "C22": 348, "C23": 71.4, "C33": 392, "C44": 84.0, "C55": 145, "C66": 97.8}}, "structure": {"cell": {"a": 7.938, "b": 9.357, "c": 4.841}, "sites": [["Ba", "2a", 0, 0, 0], ["Si", "4d", 0, 0.3715, 0.4835], ["Si", "8e", 0.2011, 0.3391, 0.9884], ["N", "4c", 0.2154, 0, 0.5445], ["N", "4d", 0, 0.3176, 0.1386], ["N", "8e", 0.1794, 0.2982, 0.6371]], "relaxed_in": "r²SCAN", "starting_structure": "a calculated one from the Materials Project"}, "ground_state": {"method": "r²SCAN", "program": "dft", "energy_above_hull_meV_per_atom": 0, "magnetic_order": "none"}, "notes_on_the_results": {"notes": ["The longitudinal e is largest in size along (x, y, z) = (0.40, 0.00, 0.92), at −0.65 C/m². Of that, +0.31 comes from the electrons with the atoms held, and −0.96 from the atoms' shifts, to which the vibration at 834 cm⁻¹ (65% N and 35% Si, by kinetic energy) gives −0.69.", "A plate's most nearly longitudinal thickness vibration has a coupling k² of up to 1.1%, with the plate's normal along (x, y, z) = (0.47, 0.00, 0.88). Along it, the static permittivity with the cell held is 11.1, and the stiffness against stretching is 383 GPa. A shear thickness vibration's k² is up to 1.5%, with the normal along b.", "In a film that its substrate holds in the plane, the transverse coefficient e₃₁,f, which is the charge on its faces for a stretch in the plane, is up to 0.56 C/m² in size, with the film's normal along (x, y, z) = (0.00, 0.89, 0.45). The harvesting figure e₃₁,f²/ε is up to 3.4 GPa, with the normal along (x, y, z) = (0.00, 0.90, 0.44), where the film's relative permittivity is 10.4.", "In size, the largest longitudinal d is 1.9 pC/N, along (x, y, z) = (0.00, 0.86, 0.52). The largest voltage coefficient g of a plate with electrodes on its faces, which is d over the free crystal's permittivity, both along its normal, is 20.6 mV m/N, along (x, y, z) = (0.00, 0.86, 0.51). The largest shear coefficient of any cut is 4.0 pC/N in size, with the field along b, and the shear in a plane that contains the field. The hydrostatic coefficient, which is the polarisation that an equal pressure on all sides gives, is 2.1 pC/N in size. For a field along the polar axis, in whichever sense gives the larger result, the least of the three principal strain coefficients is −1.6 pC/N."]}, "run_times": {"this_property": ["r²SCAN DFPT Γ-point phonons, permittivity and Born charges with their ground state (15 atoms, 45 k-points, 96-point k-mesh for the field's response in a reduced basis): 1.7 min on 16 vCPUs (AMD EPYC).", "r²SCAN single point with Berry-phase polarisation, 7 runs (15 atoms, 5×5×5 k-mesh): 30 to 38 s each on 4 vCPUs (AMD EPYC), summing to 4.1 min.", "Together these used 44 vCPU-minutes."]}}